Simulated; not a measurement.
{"series": "The ions of RuF₃₋ₙ(NH2)ₙ, in the gas", "what_changes": "the number of F ligands that NH2 replaces, n", "about": "These values are gathered from the members' own records, and the series may have further members that aren't given here. A pair of members is compared in the methods that have both. The methods disagree on it if two put it in opposite orders, each by more than any stated margin, and it's otherwise too close to tell if one is within that margin. Signs are counted likewise. A percentage is null where the mean size is within the margin. Agreement between methods doesn't show that they're right.", "quantities": [{"quantity": "the vertical ionisation energy, in eV", "methods_and_checks": ["Single points in PySCF, in a triple-zeta basis with diffuse functions (quadruple zeta for CCSD(T)), on ωB97X-D3(BJ) structures, with a shared spin–orbit shift and, unless the value is vertical, zero-point energy. A member may never have been made. The check that follows covers only the members that are marked as within it. On 24 measured vertical ionisation energies of transition metals' compounds (d⁰ and d¹⁰ halides and oxides, metallocenes and two carbonyls), ωB97M-V is off by a mean of 0.22 eV (2.3%), which passes the limit of 5% that was set beforehand, as do its trends."], "members": [{"member": "RuF3", "ωB97M-V": 11.12, "PBE0-D3(BJ)": 10.87, "r²SCAN-D4": 10.43, "B2GP-PLYP-D3(BJ)": 10.84, "CCSD(T)": 10.9}, {"member": "RuF2(NH2)", "note": "The methods disagree on the spin of RuF2(NH2): the quartet is lower in PBE0-D3(BJ) and r²SCAN-D4, by up to 0.06 eV. The relaxed RuF2(NH2) is taken as the doublet in every method. In the reference determinant of CCSD(T), RuF2(NH2)⁺ at the neutral's structure is a mixture of spins (⟨S²⟩ is 2.17, against 2.00 for a pure triplet), which makes CCSD(T) and B2GP-PLYP-D3(BJ) less sure.", "ωB97M-V": 9.21, "PBE0-D3(BJ)": 8.98, "r²SCAN-D4": 8.67, "B2GP-PLYP-D3(BJ)": 9.34, "CCSD(T)": 9.04}, {"member": "Ru(NH2)3", "ωB97M-V": 8.01, "PBE0-D3(BJ)": 7.76, "r²SCAN-D4": 7.58, "B2GP-PLYP-D3(BJ)": 7.76, "CCSD(T)": 7.83}], "agreement": {"margin": 0.05, "all methods": {"on_each_member's_sign": {"agree": 3, "disagree": 0}, "on_each_pair's_order": {"agree": 3, "disagree": 0}}, "PBE0-D3(BJ) against ωB97M-V": {"on_each_member's_sign": {"agree": 3, "disagree": 0}, "on_each_pair's_order": {"agree": 3, "disagree": 0}, "mean_difference": -0.243, "mean_absolute_difference_as_percent_of_the_mean_size": 2.6, "mean_absolute_difference_in_changes_between_members_as_percent_of_their_mean_size": 0.6}, "r²SCAN-D4 against ωB97M-V": {"on_each_member's_sign": {"agree": 3, "disagree": 0}, "on_each_pair's_order": {"agree": 3, "disagree": 0}, "mean_difference": -0.553, "mean_absolute_difference_as_percent_of_the_mean_size": 5.9, "mean_absolute_difference_in_changes_between_members_as_percent_of_their_mean_size": 8.4}, "B2GP-PLYP-D3(BJ) against ωB97M-V": {"on_each_member's_sign": {"agree": 3, "disagree": 0}, "on_each_pair's_order": {"agree": 3, "disagree": 0}, "mean_difference": -0.133, "mean_absolute_difference_as_percent_of_the_mean_size": 2.3, "mean_absolute_difference_in_changes_between_members_as_percent_of_their_mean_size": 13.2}, "CCSD(T) against ωB97M-V": {"on_each_member's_sign": {"agree": 3, "disagree": 0}, "on_each_pair's_order": {"agree": 3, "disagree": 0}, "mean_difference": -0.19, "mean_absolute_difference_as_percent_of_the_mean_size": 2.0, "mean_absolute_difference_in_changes_between_members_as_percent_of_their_mean_size": 1.6}}}, {"quantity": "the adiabatic ionisation energy, in eV", "methods_and_checks": ["Single points in PySCF, in a triple-zeta basis with diffuse functions (quadruple zeta for CCSD(T)), on ωB97X-D3(BJ) structures, with a shared spin–orbit shift and, unless the value is vertical, zero-point energy. A member may never have been made. Each ion has the lowest form that any start reached. Other isomers weren't searched for, and may lie lower. The check that follows covers only the members that are marked as within it. On 23 measured adiabatic ionisation energies of transition metals' compounds (small oxides, carbonyls, Cp compounds and three monofluorides), ωB97M-V is off by a mean of 0.22 eV (2.9%), which passes the limit of 5% that was set beforehand, as do its trends."], "members": [{"member": "RuF3", "note": "The methods disagree on the spin of RuF3⁺: the quintet is lower in PBE0-D3(BJ) and r²SCAN-D4, by up to 0.10 eV. The relaxed RuF3⁺ is taken as the triplet in every method.", "ωB97M-V": 10.71, "PBE0-D3(BJ)": 10.6, "r²SCAN-D4": 10.34, "B2GP-PLYP-D3(BJ)": 10.59, "CCSD(T)": 10.69}, {"member": "RuF2(NH2)", "note": "The methods disagree on the spin of RuF2(NH2): the quartet is lower in PBE0-D3(BJ) and r²SCAN-D4, by up to 0.06 eV. The relaxed RuF2(NH2) is taken as the doublet in every method. In the reference determinant of CCSD(T), RuF2(NH2)⁺ is a mixture of spins (⟨S²⟩ is 2.16, against 2.00 for a pure triplet), which makes CCSD(T) and B2GP-PLYP-D3(BJ) less sure.", "ωB97M-V": 8.95, "PBE0-D3(BJ)": 8.71, "r²SCAN-D4": 8.45, "B2GP-PLYP-D3(BJ)": 9.09, "CCSD(T)": 8.81}, {"member": "Ru(NH2)3", "note": "The methods disagree on the spin of Ru(NH2)3⁺: the triplet is lower in PBE0-D3(BJ) and r²SCAN-D4, by up to 0.06 eV. The relaxed Ru(NH2)3⁺ is taken as the singlet in every method.", "ωB97M-V": 7.64, "PBE0-D3(BJ)": 7.56, "r²SCAN-D4": 7.37, "B2GP-PLYP-D3(BJ)": 7.33, "CCSD(T)": 7.41}], "agreement": {"margin": 0.05, "all methods": {"on_each_member's_sign": {"agree": 3, "disagree": 0}, "on_each_pair's_order": {"agree": 3, "disagree": 0}}, "PBE0-D3(BJ) against ωB97M-V": {"on_each_member's_sign": {"agree": 3, "disagree": 0}, "on_each_pair's_order": {"agree": 3, "disagree": 0}, "mean_difference": -0.143, "mean_absolute_difference_as_percent_of_the_mean_size": 1.6, "mean_absolute_difference_in_changes_between_members_as_percent_of_their_mean_size": 5.2}, "r²SCAN-D4 against ωB97M-V": {"on_each_member's_sign": {"agree": 3, "disagree": 0}, "on_each_pair's_order": {"agree": 3, "disagree": 0}, "mean_difference": -0.38, "mean_absolute_difference_as_percent_of_the_mean_size": 4.2, "mean_absolute_difference_in_changes_between_members_as_percent_of_their_mean_size": 7.5}, "B2GP-PLYP-D3(BJ) against ωB97M-V": {"on_each_member's_sign": {"agree": 3, "disagree": 0}, "on_each_pair's_order": {"agree": 3, "disagree": 0}, "mean_difference": -0.0967, "mean_absolute_difference_as_percent_of_the_mean_size": 2.1, "mean_absolute_difference_in_changes_between_members_as_percent_of_their_mean_size": 14.7}, "CCSD(T) against ωB97M-V": {"on_each_member's_sign": {"agree": 3, "disagree": 0}, "on_each_pair's_order": {"agree": 3, "disagree": 0}, "mean_difference": -0.13, "mean_absolute_difference_as_percent_of_the_mean_size": 1.4, "mean_absolute_difference_in_changes_between_members_as_percent_of_their_mean_size": 6.8}}}, {"quantity": "the adiabatic electron affinity, in eV", "methods_and_checks": ["Single points in PySCF, in a triple-zeta basis with diffuse functions (quadruple zeta for CCSD(T)), on ωB97X-D3(BJ) structures, with a shared spin–orbit shift and, unless the value is vertical, zero-point energy. A member may never have been made. Each ion has the lowest form that any start reached. Other isomers weren't searched for, and may lie lower. The check that follows covers only the members that are marked as within it. On 36 measured adiabatic electron affinities of transition metals' compounds (mostly oxides and carbonyls, with only two halides), ωB97M-V is off by a mean of 0.20 eV (9.8%), which passes the limit of 12% that was set beforehand, as do its trends."], "members": [{"member": "RuF3", "ωB97M-V": 2.99, "PBE0-D3(BJ)": 2.79, "r²SCAN-D4": 2.67, "B2GP-PLYP-D3(BJ)": 3.02, "CCSD(T)": 3.11}, {"member": "RuF2(NH2)", "note": "The methods disagree on the spin of RuF2(NH2): the quartet is lower in PBE0-D3(BJ) and r²SCAN-D4, by up to 0.06 eV. The relaxed RuF2(NH2) is taken as the doublet in every method.", "ωB97M-V": 2.01, "PBE0-D3(BJ)": 1.93, "r²SCAN-D4": 1.95, "B2GP-PLYP-D3(BJ)": 2.0, "CCSD(T)": 2.09}, {"member": "Ru(NH2)3", "ωB97M-V": 0.65, "PBE0-D3(BJ)": 0.57, "r²SCAN-D4": 0.61, "B2GP-PLYP-D3(BJ)": 0.83, "CCSD(T)": 0.89}], "agreement": {"margin": 0.05, "all methods": {"on_each_member's_sign": {"agree": 3, "disagree": 0}, "on_each_pair's_order": {"agree": 3, "disagree": 0}}, "PBE0-D3(BJ) against ωB97M-V": {"on_each_member's_sign": {"agree": 3, "disagree": 0}, "on_each_pair's_order": {"agree": 3, "disagree": 0}, "mean_difference": -0.12, "mean_absolute_difference_as_percent_of_the_mean_size": 6.4, "mean_absolute_difference_in_changes_between_members_as_percent_of_their_mean_size": 5.1}, "r²SCAN-D4 against ωB97M-V": {"on_each_member's_sign": {"agree": 3, "disagree": 0}, "on_each_pair's_order": {"agree": 3, "disagree": 0}, "mean_difference": -0.14, "mean_absolute_difference_as_percent_of_the_mean_size": 7.4, "mean_absolute_difference_in_changes_between_members_as_percent_of_their_mean_size": 12.0}, "B2GP-PLYP-D3(BJ) against ωB97M-V": {"on_each_member's_sign": {"agree": 3, "disagree": 0}, "on_each_pair's_order": {"agree": 3, "disagree": 0}, "mean_difference": 0.0667, "mean_absolute_difference_as_percent_of_the_mean_size": 3.9, "mean_absolute_difference_in_changes_between_members_as_percent_of_their_mean_size": 8.1}, "CCSD(T) against ωB97M-V": {"on_each_member's_sign": {"agree": 3, "disagree": 0}, "on_each_pair's_order": {"agree": 3, "disagree": 0}, "mean_difference": 0.147, "mean_absolute_difference_as_percent_of_the_mean_size": 7.8, "mean_absolute_difference_in_changes_between_members_as_percent_of_their_mean_size": 6.8}}}, {"quantity": "the peak of the total cross section for ionisation by electrons, in Å²", "methods_and_checks": ["The binary-encounter-Bethe (BEB) model, on PySCF's Hartree–Fock orbitals with its threshold moved to DFT's ionisation energy, or on G₀W₀'s levels from ωB97X-D3(BJ). Both have core potentials beyond Ne. On 1 measured peak cross section of a transition metal's compound, BEB on Hartree–Fock's levels is off by 0.30 Å² (2.0%), but that is too few to judge."], "members": [{"member": "RuF3", "BEB on Hartree–Fock's levels": 6.84, "BEB on G₀W₀'s levels": 8.69}, {"member": "RuF2(NH2)", "note": "The methods disagree on the spin of RuF2(NH2): the quartet is lower in PBE0-D3(BJ) and r²SCAN-D4, by up to 0.06 eV. The relaxed RuF2(NH2) is taken as the doublet in every method.", "BEB on Hartree–Fock's levels": 8.68, "BEB on G₀W₀'s levels": 10.9}, {"member": "Ru(NH2)3", "BEB on Hartree–Fock's levels": 13.7, "BEB on G₀W₀'s levels": 16.5}], "agreement": {"BEB on G₀W₀'s levels against BEB on Hartree–Fock's levels": {"on_each_member's_sign": {"agree": 3, "disagree": 0}, "on_each_pair's_order": {"agree": 3, "disagree": 0}, "mean_difference": 2.29, "mean_absolute_difference_as_percent_of_the_mean_size": 23.5, "mean_absolute_difference_in_changes_between_members_as_percent_of_their_mean_size": 13.8}}}, {"quantity": "the mean static electronic polarisability, in Å³", "methods_and_checks": ["ωB97M-V without its VV10 term, in PySCF, with all electrons in x2c-TZVPPall and diffuse functions. The polarisability is the electronic part alone, from the dipole in small static fields. The check that follows covers only the members that are marked as within it. On 16 measured polarisabilities (of hydrides, halides, three metallocenes and OsO4), ωB97M-V is off by a mean of 0.31 Å³ (3.6%), which passes the limit of 6% that was set beforehand, as do its trends."], "members": [{"member": "RuF3", "ωB97M-V": 5.25}, {"member": "RuF2(NH2)", "note": "The methods disagree on the spin of RuF2(NH2): the quartet is lower in PBE0-D3(BJ) and r²SCAN-D4, by up to 0.06 eV. The relaxed RuF2(NH2) is taken as the doublet in every method.", "ωB97M-V": 6.7}, {"member": "Ru(NH2)3", "ωB97M-V": 10.5}]}]}